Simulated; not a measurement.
{"formula": "Rh5PdIn6", "space_group": "Cmmm", "property": "electric field gradients and quadrupole couplings", "method": {"name": "r²SCAN", "program": "dft", "known_error": "In our tests on 74 crystals, 83 quadrupole couplings of various elements lay typically 10% from the measured ones, and within 25% four times in five, though small ones can be far off."}, "notes": ["The gradients are for atoms at rest. Vzz is the tensor's principal value of largest size. A coupling is the size of eQVzz/h, for the isotope's tabulated quadrupole moment Q (Stone, IAEA, INDC(NDS)-0833, 2021). A site's number counts its element's sites in the structure's order.", "Spin–orbit coupling is left out, which can move the gradients at and beside In. In our tests it moved some heavy elements' by next to nothing, and Bi's in Bi₂Se₃ by over half."], "caution": "Some of these results are doubtful; see the notes after them.", "values": {"sites": {"Rh1": {"Vzz_1e21_V_per_m2": 1.18, "asymmetry": 0.23}, "Rh2": {"Vzz_1e21_V_per_m2": -0.69, "asymmetry": 0.3}, "Rh3": {"Vzz_1e21_V_per_m2": null}, "Pd": {"Vzz_1e21_V_per_m2": null}, "In1": {"Vzz_1e21_V_per_m2": -3.55, "asymmetry": 0.36, "Vzz_axis": "along b", "isotope": "115In", "quadrupole_coupling_size_MHz": 66.3, "highest_NQR_line_MHz": 10.9}, "In2": {"Vzz_1e21_V_per_m2": 2.33, "asymmetry": 0.72, "Vzz_axis": "along its bonds to Pd and Rh", "isotope": "115In", "quadrupole_coupling_size_MHz": 43.4, "highest_NQR_line_MHz": 6.92}}}, "structure": {"cell": {"a": 4.603, "b": 13.817, "c": 6.271}, "sites": [["Rh", "2a", 0, 0, 0], ["Rh", "4i", 0, 0.3349, 0], ["Rh", "4j", 0, 0.3346, 0.5], ["Pd", "2d", 0, 0, 0.5], ["In", "4l", 0, 0.5, 0.2483], ["In", "8n", 0, 0.1683, 0.2494]], "relaxed_in": "r²SCAN", "starting_structure": "a calculated one from the Alexandria database"}, "ground_state": {"method": "r²SCAN", "program": "dft", "energy_above_hull_meV_per_atom": 11, "magnetic_order": "none"}, "notes_on_the_results": {"notes": ["In 10²¹ V/m², Vzz comes out as −0.55 (asymmetry 0.17) at Rh3 and +0.15 (asymmetry 0.60) at Pd. That isn't given as a value, since it changes much with the k-points.", "By Löwdin's projections, In1's p orbital along the axis of Vzz holds 0.72 electrons, and the two across it 0.69 each on average; In2's p orbital along the axis of Vzz holds 0.69 electrons, and the two across it 0.70 each on average. These counts move charge from anions to cations, so they compare only between sites with like neighbours, and to about 0.03 electron. In our tests an imbalance of under 0.2 electron followed the gradient poorly.", "At Rh1 and Rh2, a coarser mesh of k-points may change the gradient by up to a quarter, or by 0.04 × 10²¹ V/m² where it is small."]}, "run_times": {"this_property": ["r²SCAN single point with electric field gradients (12 atoms, 960 k-points): 20 s on 16 vCPUs (AMD EPYC).", "r²SCAN single point with electric field gradients (12 atoms, 432 k-points): 39 s on 4 vCPUs (AMD EPYC).", "r²SCAN single point (12 atoms, 432 k-points): 48 s on 4 vCPUs (AMD EPYC).", "Together these used 11 vCPU-minutes."]}}